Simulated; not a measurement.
{"material": "amorphous SiO₂/largely crystalline HfO₂ with an oxide layer of 75% Tl and 25% Al", "family": "dipole layers between amorphous silica and largely crystalline hafnia", "design": {"dopant": "Al", "codopant": "Tl", "share": 75}, "added_cations_1e14_per_cm2": {"Al": 1.81, "Tl": 5.44}, "method": "Learned potentials made this structure. NEP89 quenched the two films, and PET-MAD relaxed them, and then, with every mass set to 25 u, melted the middle of the stack at 5000 K, held it at 3200 K for 4.5 ps, cooled it to 1400 K in 9 ps and then to 100 K, and relaxed it. r²SCAN at 500 eV (PAW, Γ point, dipole correction) then relaxed it for up to 12 steps, towards 0.12 eV/Å. Atoms tagged 0 stayed where the potentials put them, and those tagged 2 moved as one body. The undoped stacks' and crystalline oxides' values were calculated beforehand in the DFT code, with the same PAW files. A threshold shift is the vacuum step of a blank, which is the same stack with a layer of HfO₂, less this stack's.", "check_against_measurements": "This method missed its check: for six elements, differences between mean shifts were 0.32 V off, where 0.25 was allowed and predicting no change gives 0.44. That supports a large change's direction, and not its size. The other quantities are unchecked. Measured with Al alone, in other stacks: +40 mV for each 10¹⁴/cm² (Suarez-Segovia et al., IEEE Electron Device Letters), and +0.12 V for 0.56 nm of its oxide (Zheng et al., IEEE Transactions on Electron Devices, 2022). No measured shift was compared for Tl.", "limits": "There is no silicon channel, gate metal or fixed charge, and the layer was put at the interface by hand. The potentials have no explicit long-range electrostatics. PET-MAD's energies favour large dipoles more than r²SCAN's do, so it probably exaggerates differences between layers. The slab's free faces can set its gap. The melt's height is fixed by an assumed volume for each oxide, which the added thickness mostly repeats.", "note": "This is one small glass. Its step scatters from glass to glass by 0.6 to 1.2 V, depending on the layer, so only the mean of many is a prediction. A state's shares are as the DFT code divides it among the atoms, and another division would give other shares.", "zero_of_the_shifts": "The blank only adds HfO₂ to HfO₂, which should shift nothing, yet its vacuum step lies 0.26 ± 0.05 V from that of the stack with no layer, for an unknown cause. So the zero of these shifts is unsure by about that much, and those from the blank were mostly more negative than the measured ones.", "threshold_shift_of_all_cells_V": {"mean": -1.077, "standard_error": 0.091, "cells": 123, "mean_from_the_stack_with_no_layer": -0.815}, "r2SCAN": {"vacuum_step_hafnia_less_silica_eV": 0.097, "slab_gap_eV": 3.342, "highest_filled_state_shares": {"O": 0.93, "Si": 0.0, "Hf": 0.04, "Al": 0.0, "Tl": 0.03}, "lowest_empty_state_shares": {"O": 0.33, "Si": 0.01, "Hf": 0.08, "Al": 0.0, "Tl": 0.58}, "threshold_shift_V": -1.705, "largest_force_left_eV_per_angstrom": 0.091, "dopants": {"Al": {"effective_coordination_number": 3.93, "oxygen_bond_angstrom": 1.775, "share_of_its_oxygens_on_Si": 0.0, "share_of_its_oxygens_on_Hf": 0.86}, "Tl": {"effective_coordination_number": 3.34, "oxygen_bond_angstrom": 2.655, "share_of_its_oxygens_on_Si": 0.39, "share_of_its_oxygens_on_Hf": 0.72}}, "Si_O_Si_bridges": 45, "oxygens_on_one_Si": 6, "O_O_bonds": 0}, "structure_from_the_learned_potentials": {"cell_angstrom": [10.5, 10.5, 29.0], "elements": "O O O Si O Si O Si O O O Si Si O Si O Si O O Si O O O Si Si O O O Si Si O Si O Si O Si O Si O Si O O Si O Si O O O O Si O O O O O O O O O O Si O Si O Si O O O O O Si O Hf Hf O Hf O O O O O O Hf O Hf Hf O Hf O Hf O O O O O Hf Hf Hf O O Hf O Hf O O O O Hf Hf O O O Hf O O O Hf O O Hf O O O Hf O O O O O O Hf O Hf O O O Hf O O Hf O O Hf O O O O O Al Tl Tl Tl Tl O Tl Tl O Al", "tags": "11101001101000111110100100000011100101010110010010110101001111001000111022211212212212111122111211121212112121212212112221222121211121221212122111111111111111", "positions_angstrom": [[2.304, 5.529, 9.804], [2.573, 1.009, 11.786], [4.415, 0.503, 9.862], [3.048, 6.274, 8.525], [5.897, 6.12, 10.127], [3.704, 4.766, 6.06], [3.866, 1.414, 7.57], [5.738, 8.938, 11.607], [9.471, 3.012, 17.668], [5.513, 8.206, 5.445], [7.957, 6.163, 11.882], [8.765, 9.824, 6.378], [5.03, 0.634, 8.387], [2.208, 0.648, 5.621], [8.483, 2.721, 16.384], [6.709, 10.074, 12.228], [5.68, 7.364, 9.095], [9.314, 10.253, 11.901], [8.43, 1.279, 9.906], [8.962, 6.721, 6.569], [5.858, 7.527, 12.377], [8.94, 5.704, 7.849], [10.147, 10.12, 5.533], [3.299, 10.386, 10.888], [7.987, 1.631, 8.364], [7.657, 6.452, 5.598], [0.04, 3.918, 9.006], [5.44, 9.821, 7.495], [5.764, 9.775, 5.888], [8.961, 4.293, 8.645], [7.19, 3.741, 16.302], [8.117, 10.414, 12.989], [0.49, 0.882, 9.894], [3.611, 1.467, 5.97], [2.461, 5.691, 5.457], [6.313, 6.088, 11.761], [8.666, 0.412, 7.567], [9.405, 2.605, 13.508], [1.766, 6.825, 7.704], [0.914, 9.927, 9.219], [6.324, 6.992, 7.642], [8.217, 4.349, 10.075], [1.849, 2.382, 12.366], [6.371, 1.542, 8.437], [6.106, 6.777, 6.037], [8.204, 1.508, 13.361], [8.414, 3.063, 7.715], [5.112, 5.533, 5.634], [9.958, 9.276, 9.631], [1.471, 6.856, 6.095], [6.1, 8.667, 10.001], [2.248, 9.484, 10.025], [4.819, 0.511, 5.293], [9.441, 3.126, 15.045], [8.879, 8.308, 6.974], [5.675, 4.79, 12.387], [3.632, 4.993, 7.68], [3.628, 3.132, 5.647], [4.194, 9.408, 11.811], [0.351, 2.048, 12.998], [9.556, 0.209, 10.382], [9.346, 8.934, 17.399], [1.202, 9.896, 6.04], [1.726, 8.403, 5.56], [8.922, 4.962, 11.434], [1.096, 9.805, 7.644], [4.09, 7.516, 8.723], [7.354, 10.024, 5.561], [8.98, 3.86, 12.592], [1.638, 3.366, 11.062], [1.006, 4.567, 10.187], [10.402, 6.494, 5.827], [4.174, 9.447, 23.273], [9.431, 9.442, 23.285], [5.321, 0.694, 23.707], [3.021, 9.502, 19.573], [1.819, 4.166, 20.101], [0.395, 2.442, 21.888], [1.934, 8.953, 17.893], [5.646, 5.946, 21.888], [5.317, 4.197, 23.702], [6.25, 8.214, 16.237], [4.17, 5.944, 23.272], [8.177, 2.442, 21.702], [5.714, 0.727, 18.406], [1.512, 0.694, 22.17], [7.088, 2.268, 18.261], [0.327, 7.59, 18.112], [1.76, 2.794, 17.967], [8.3, 5.948, 19.566], [0.398, 9.444, 21.89], [8.172, 5.946, 21.701], [1.858, 0.708, 19.972], [9.56, 4.159, 19.972], [4.582, 2.417, 17.925], [1.507, 7.693, 22.166], [5.964, 3.978, 18.223], [3.065, 2.456, 19.471], [7.018, 7.635, 20.013], [2.881, 0.699, 23.646], [7.804, 9.711, 16.241], [0.074, 7.688, 23.7], [3.112, 6.106, 19.545], [5.317, 7.694, 23.703], [4.297, 4.462, 19.325], [4.475, 9.508, 17.879], [8.135, 0.694, 23.663], [5.709, 7.733, 18.337], [4.172, 2.444, 23.275], [5.922, 0.312, 16.163], [2.92, 5.94, 21.683], [7.056, 0.68, 20.123], [1.508, 4.192, 22.168], [2.926, 9.455, 21.685], [2.789, 3.048, 13.456], [5.652, 9.447, 21.893], [8.531, 2.325, 19.65], [7.018, 4.181, 19.969], [2.877, 4.195, 23.641], [9.429, 2.44, 23.285], [0.392, 5.941, 21.885], [1.138, 7.326, 16.104], [8.132, 7.695, 23.658], [6.762, 4.195, 22.184], [0.074, 4.191, 23.702], [4.321, 7.77, 19.851], [2.924, 2.442, 21.684], [4.303, 0.701, 19.794], [2.878, 7.696, 23.635], [9.555, 0.641, 19.391], [8.496, 9.468, 19.616], [9.577, 5.85, 17.938], [9.426, 5.94, 23.284], [8.308, 9.495, 14.282], [8.131, 4.193, 23.658], [8.181, 9.452, 21.702], [0.451, 4.259, 18.533], [0.078, 0.691, 23.705], [1.715, 7.744, 20.044], [6.766, 0.695, 22.187], [6.728, 5.936, 18.073], [5.651, 2.444, 21.894], [6.762, 7.695, 22.185], [1.591, 5.897, 18.228], [9.532, 7.702, 19.738], [8.432, 1.104, 16.266], [10.443, 5.439, 11.09], [3.458, 8.814, 15.375], [4.904, 9.395, 16.089], [8.076, 6.045, 15.559], [4.634, 3.593, 10.514], [5.394, 2.781, 14.083], [0.669, 0.699, 17.041], [3.94, 6.822, 17.532], [1.157, 8.648, 14.068], [2.084, 4.26, 15.461], [7.007, 9.524, 18.255], [2.736, 7.852, 16.657]]}, "structure_after_r2SCAN": {"cell_angstrom": [10.5, 10.5, 29.0], "elements": "O O O Si O Si O Si O O O Si Si O Si O Si O O Si O O O Si Si O O O Si Si O Si O Si O Si O Si O Si O O Si O Si O O O O Si O O O O O O O O O O Si O Si O Si O O O O O Si O Hf Hf O Hf O O O O O O Hf O Hf Hf O Hf O Hf O O O O O Hf Hf Hf O O Hf O Hf O O O O Hf Hf O O O Hf O O O Hf O O Hf O O O Hf O O O O O O Hf O Hf O O O Hf O O Hf O O Hf O O O O O Al Tl Tl Tl Tl O Tl Tl O Al", "tags": "11101001101000111110100100000011100101010110010010110101001111001000111022211212212212111122111211121212112121212212112221222121211121221212122111111111111111", "positions_angstrom": [[2.311, 5.539, 9.798], [2.532, 0.959, 11.745], [4.397, 0.477, 9.843], [3.048, 6.274, 8.525], [5.922, 6.183, 10.182], [3.704, 4.766, 6.06], [3.866, 1.414, 7.57], [5.782, 9.024, 11.557], [9.567, 2.992, 17.556], [5.513, 8.206, 5.445], [8.06, 6.271, 11.824], [8.765, 9.824, 6.378], [5.03, 0.634, 8.387], [2.208, 0.648, 5.621], [8.569, 2.682, 16.296], [6.725, 10.217, 12.118], [5.683, 7.375, 9.102], [9.361, 10.299, 11.865], [8.457, 1.304, 9.895], [8.962, 6.721, 6.569], [6.002, 7.667, 12.384], [8.94, 5.704, 7.849], [10.147, 10.12, 5.533], [3.293, 10.356, 10.87], [7.987, 1.631, 8.364], [7.657, 6.452, 5.598], [0.04, 3.918, 9.006], [5.44, 9.821, 7.495], [5.764, 9.775, 5.888], [8.961, 4.293, 8.645], [7.254, 3.674, 16.134], [8.139, 10.472, 12.908], [0.521, 0.879, 9.839], [3.611, 1.467, 5.97], [2.461, 5.691, 5.457], [6.41, 6.205, 11.798], [8.666, 0.412, 7.567], [9.443, 2.64, 13.451], [1.766, 6.825, 7.704], [0.928, 9.902, 9.217], [6.324, 6.992, 7.642], [8.231, 4.376, 10.076], [1.857, 2.362, 12.299], [6.371, 1.542, 8.437], [6.106, 6.777, 6.037], [8.222, 1.556, 13.314], [8.414, 3.063, 7.715], [5.112, 5.533, 5.634], [9.96, 9.28, 9.618], [1.471, 6.856, 6.095], [6.107, 8.718, 9.952], [2.25, 9.43, 10.018], [4.819, 0.511, 5.293], [9.544, 3.128, 14.988], [8.879, 8.308, 6.974], [5.821, 4.971, 12.564], [3.632, 4.993, 7.68], [3.628, 3.132, 5.647], [4.218, 9.41, 11.794], [0.356, 2.051, 12.912], [9.588, 0.232, 10.347], [9.486, 8.893, 17.206], [1.202, 9.896, 6.04], [1.726, 8.403, 5.56], [8.959, 5.011, 11.413], [1.096, 9.805, 7.644], [4.09, 7.516, 8.723], [7.354, 10.024, 5.561], [8.997, 3.917, 12.578], [1.65, 3.338, 10.997], [1.029, 4.563, 10.166], [10.402, 6.494, 5.827], [4.316, 9.427, 23.108], [9.573, 9.422, 23.121], [5.463, 0.674, 23.542], [3.149, 9.477, 19.408], [1.954, 4.138, 19.927], [0.537, 2.422, 21.724], [2.066, 8.919, 17.719], [5.789, 5.926, 21.724], [5.459, 4.177, 23.538], [6.374, 8.205, 16.094], [4.312, 5.923, 23.108], [8.319, 2.422, 21.538], [5.839, 0.709, 18.268], [1.654, 0.674, 22.006], [7.217, 2.252, 18.096], [0.455, 7.558, 17.948], [1.881, 2.784, 17.781], [8.444, 5.929, 19.412], [0.54, 9.424, 21.725], [8.314, 5.926, 21.537], [1.988, 0.686, 19.778], [9.7, 4.153, 19.828], [4.706, 2.392, 17.762], [1.649, 7.673, 22.002], [6.082, 3.975, 18.095], [3.174, 2.424, 19.297], [7.157, 7.618, 19.842], [3.023, 0.679, 23.481], [7.946, 9.665, 16.116], [0.216, 7.668, 23.536], [3.237, 6.084, 19.386], [5.459, 7.674, 23.539], [4.428, 4.448, 19.169], [4.608, 9.493, 17.724], [8.277, 0.674, 23.499], [5.844, 7.709, 18.183], [4.314, 2.423, 23.11], [6.015, 0.306, 15.984], [3.062, 5.92, 21.519], [7.194, 0.664, 19.957], [1.65, 4.172, 22.003], [3.068, 9.435, 21.521], [2.843, 3.032, 13.335], [5.794, 9.427, 21.729], [8.663, 2.303, 19.499], [7.157, 4.155, 19.809], [3.02, 4.175, 23.477], [9.571, 2.42, 23.12], [0.534, 5.921, 21.72], [1.272, 7.287, 15.924], [8.274, 7.675, 23.494], [6.904, 4.175, 22.02], [0.216, 4.171, 23.538], [4.459, 7.745, 19.688], [3.067, 2.422, 21.52], [4.438, 0.678, 19.644], [3.02, 7.676, 23.471], [9.682, 0.617, 19.223], [8.626, 9.454, 19.472], [9.704, 5.826, 17.772], [9.568, 5.92, 23.119], [8.325, 9.485, 14.143], [8.273, 4.173, 23.494], [8.323, 9.432, 21.538], [0.578, 4.24, 18.377], [0.22, 0.671, 23.541], [1.85, 7.721, 19.872], [6.909, 0.675, 22.023], [6.865, 5.91, 17.906], [5.793, 2.424, 21.73], [6.904, 7.675, 22.02], [1.722, 5.873, 18.06], [9.668, 7.685, 19.569], [8.526, 1.067, 16.141], [10.488, 5.45, 11.068], [3.589, 8.778, 15.22], [5.023, 9.365, 15.939], [8.137, 6.013, 15.416], [4.713, 3.506, 11.115], [5.599, 2.396, 14.474], [0.823, 0.681, 16.824], [4.071, 6.798, 17.37], [1.33, 8.571, 13.885], [2.451, 4.358, 15.329], [7.14, 9.513, 18.098], [2.863, 7.816, 16.494]]}, "run_times": ["melt and quench of 2 cells with the learned potential PET-MAD, 64 runs (158 atoms): 2,006 to 5,754 s each on 4 vCPUs (AMD EPYC, Intel Xeon).", "r²SCAN relaxation, 123 runs (158 atoms): 98 to 1,261 s each on 16 vCPUs (AMD EPYC, Intel Xeon).", "HSE06 single point, 4 runs (158 atoms): 378 to 661 s each on 16 vCPUs (AMD EPYC, Intel Xeon)."]}